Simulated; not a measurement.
{"property": "core-level binding energies and their shifts (XPS)", "surface": "bare GaN(10-10)", "species": "AlEt3 (triethylaluminium), adsorbed whole. Its Al is bonded to 1 N of the surface; 1 of its C is bonded to 1 Ga of the surface.", "structure_from": "r²SCAN+rVV10 in our DFT code relaxed it, after a search with a learned potential. It's the lowest structure found in which the adsorbate stays whole, but the search also met a lower product of a reaction. In that functional it lies at -2.90 eV from the clean slab and the free adsorbate.", "series": ["Core levels after adsorption of compounds of Al on bare GaN(10-10), changing the ligands", "Core levels after adsorption of AlEt3 on the bare nonpolar faces of hexagonal semiconductors, changing the compound"], "slab": "The slab was cut from the bulk crystal, with 4 bilayers and a bare, relaxed back. The lowest 2 are held. Here its cell has 48 Ga, 48 N, Al, 6 C and 15 H in all, on 0.99 nm², which makes 1.01 of the added species per nm².", "definition": "A binding energy is the energy that takes one electron out of that atom's core shell, with the other electrons relaxed and the nuclei held, as in the main line of an X-ray photoelectron spectrum (XPS). It counts from the clean face's vacuum level, with the substrate's own lines held where they are on the clean face, as spectra are aligned in practice. A measured spectrum counts from the sample's Fermi level, and so lies several eV lower, so it's the distances between the lines here, the substrate's included, that compare with one. A shift is this line less the other, so that a positive one is a higher binding energy. Its initial-state part is the change in the depth of the shell's Kohn–Sham level without a hole, and its final-state part is the rest, which is negative where the hole is better screened. Satellites, multiplets and vibrations are left out.", "method": "Plane-wave PAW DFT in VASP 6.6.1, in r²SCAN, HSE06 and PBEsol, all on that one structure, with a cutoff of 450 eV, real-space projectors, Gaussian smearing of 0.05 eV, the Γ point, and the Coulomb kernel cut off across the vacuum. The PAW files are Ga_d, N_GW, Al_GW, C and H. Each energy is the difference of two self-consistent total energies, with and without the hole (ΔSCF). The hole is spherical and has no spin, and the rest of the core is frozen. The runs have no spin. The electron leaves the slab. Our own classical correction turns the thin slab, with a hole in every cell, into a thick solid with one hole. It treats the hole as a charge in a layered dielectric (after Komsa and Pasquarello, Phys. Rev. Lett. 110, 095505, 2013), whose permittivity is the slab's own answer to a field in r²SCAN. With a hole the bands' fillings are held, with few or no empty bands, so VASP's warnings of too few bands and of their order are expected. The energy is minimised until a step gains under 3 meV, or for at most 16 steps (twice, if those still gain over 30), in PBEsol from the ground state's orbitals, and then in each other functional from the last one's. That aims at the state which grows out of the ground state, though where the hole pulls an empty level down, electrons can drift into it. Charges are Bader's, from critic2, and count the hole's own. They're only a rough guide to a shift, since a hole makes its atom's basin swell, and the border between two atoms of one element moves easily. So a species' gain of Bader electrons overstates what the hole draws from the slab, most of all where its atom is bonded to the surface. A bond here is a distance within about 0.4 Å of the sum of two covalent radii.", "scale": "The calculation gives only differences, so each functional is made to match one measured line of each element, which no shift depends on: Al 2p3/2 at 72.7 eV from the Fermi level in aluminium (as given by Preobrajenski et al., 2021), with HSE06 made to match r²SCAN on AlCl3 gas instead; C 1s at 290.84 eV in CH4 gas (as given by Wang and Chong, 2025); Ga 2p3/2 at 1116.4 eV from the Fermi level in gallium (as given by the X-Ray Data Booklet), with HSE06 made to match r²SCAN on GaMe3 gas instead; N 1s at 405.52 eV in NH3 gas (as given by Jana and Herbert, 2023). ", "known_errors": "Our lab check was on OH, water and small molecules on oxides, half of them on TiO₂. r²SCAN missed 14 measured shifts between two lines of one element in one sample by 0.30 eV on average, or 11% of their mean size (HSE06 by 0.31 eV and PBEsol by 0.29 eV), and by 1.1 at most, and had the right sign in 14 of the 14 of 0.2 eV or more. It missed 4 distances between lines of unlike elements by 0.34 eV on average, or 0.16% (HSE06 by 0.26 eV and PBEsol by 0.53 eV), and by 0.5 at most. That met our own marks. It had no case like this one, with such a species on this sort of substrate, so these values' errors may be larger. The scale of Al and Ga is set in a metallic crystal, and carries over to other materials less well. On such scales r²SCAN's binding energies of gases were off from measurements by -0.1 to +0.1 eV for Sn, -1.2 to -0.3 eV for Ti, -1.1 to -0.3 eV for Cr, +0.3 to +0.4 eV for Fe and +0.2 to +0.9 eV for Co (at most 0.3%), and no other element was tested. A distance between such a line and another element's has that error too, and shifts between like compounds should be surer. On the molecules by which we chose the PAW files, r²SCAN's shifts differed on average from those of all-electron PySCF, whose whole core relaxes, by 0.15 eV for Al (6%; 6 molecules; 0.09 eV in the final-state part alone), 0.05 eV for C (1%; 10 molecules; 0.03 eV in the final-state part alone), 0.04 eV for Ga (2%; 4 molecules; 0.29 eV in the final-state part alone) and 0.04 eV for N (1%; 8 molecules; 0.02 eV in the final-state part alone). In tests on a few insulators and semiconductors, a line moved by 0.03 eV on average and 0.16 at most with the holes twice as far apart, at the same coverage (21 holes, in PBEsol); by 0.03 eV on average and 0.10 at most with a thicker slab (9 holes, in PBEsol); by 0.01 eV on average and 0.08 at most with a finer k-mesh (15 holes, in PBEsol); by 0.03 eV on average and 0.13 at most with a cutoff of 600 eV and exact projectors (9 holes, in r²SCAN). Between our thin slabs of one compound, the distance of the substrate's own lines from each other varies by up to about 0.4 eV (0.7 in SrTiO₃). No shift of a surface species from a free molecule was checked against measurements, and such a one also has the error of the face's vacuum level. The lines are for this coverage, and include the field of the species in the other cells. In three PBEsol tests outside metals, a quarter of the coverage moved a line by 0.14 to 0.37 eV, or 14 to 27% of the species' change to the vacuum level. A line also depends on its structure: bonds 0.02 Å shorter moved one molecule's Hf 4f by 0.22 eV.", "substrate": {"about": "Its own lines are of a hole on one atom near the clean slab's middle, which is only 5 Å under its outermost atoms, moved by their initial-state shifts to the mean of that element's atoms there.", "binding_energy_eV": {"Ga 2p3/2": {"r²SCAN": 1121.56, "HSE06": 1121.52, "PBEsol": 1121.49}, "N 1s": {"r²SCAN": 401.79, "HSE06": 401.79, "PBEsol": 402.08}}, "electronic_permittivity_in_the_slab's_middle_in_r²SCAN": 6.0, "change_of_the_vacuum_level_from_the_clean_face's_in_r²SCAN_eV": -0.62}, "lines": [{"line": "Al 2p3/2", "atom": "Al1", "which_is": "Al in AlEt3, bonded to 3 C, and to N of the surface", "atoms_like_it_with_itself": 1, "bond_lengths_ang": {"C": [1.98, 1.99, 2.23], "surface N": [1.9]}, "height_over_the_clean_face's_outermost_heavy_atom_ang": 1.8, "binding_energy_eV": {"r²SCAN": 78.02, "HSE06": 77.92, "PBEsol": 77.93}, "shifts": [{"from": "free AlEt3's Al bonded to 3 C", "eV": {"r²SCAN": -0.89, "HSE06": -0.96, "PBEsol": -0.95}, "initial-state_part_in_r²SCAN_eV": 0.71, "final-state_part_in_r²SCAN_eV": -1.6}], "in_r²SCAN": {"bader_charge_without_and_with_the_hole_e": [2.3, 2.32], "species'_gain_of_bader_electrons_with_the_hole": 0.31, "correction_for_the_hole's_images_already_included_eV": 3.53}}, {"line": "C 1s", "atom": "C2", "which_is": "C in AlEt3, bonded to 2 H, C and Al, and to Ga of the surface", "atoms_like_it_with_itself": 1, "bond_lengths_ang": {"H": [1.1, 1.1], "C": [1.54], "Al": [2.23], "surface Ga": [2.18]}, "height_over_the_clean_face's_outermost_heavy_atom_ang": 2.1, "binding_energy_eV": {"r²SCAN": 289.36, "HSE06": 289.35, "PBEsol": 289.47}, "shifts": [{"from": "free AlEt3's C bonded to 2 H, C and Al", "eV": {"r²SCAN": 0.0, "HSE06": -0.05, "PBEsol": -0.01}, "initial-state_part_in_r²SCAN_eV": 1.78, "final-state_part_in_r²SCAN_eV": -1.78}], "in_r²SCAN": {"bader_charge_without_and_with_the_hole_e": [-0.68, -1.32], "species'_gain_of_bader_electrons_with_the_hole": 0.29, "correction_for_the_hole's_images_already_included_eV": 3.52}}, {"line": "C 1s", "atom": "C3", "which_is": "C in AlEt3, bonded to 2 H, C and Al", "atoms_like_it_with_itself": 2, "bond_lengths_ang": {"H": [1.1, 1.1], "C": [1.53], "Al": [1.98]}, "height_over_the_clean_face's_outermost_heavy_atom_ang": 2.9, "binding_energy_eV": {"r²SCAN": 288.54, "HSE06": 288.54, "PBEsol": 288.65}, "shifts": [{"from": "free AlEt3's C bonded to 2 H, C and Al", "eV": {"r²SCAN": -0.82, "HSE06": -0.85, "PBEsol": -0.83}, "initial-state_part_in_r²SCAN_eV": 0.41, "final-state_part_in_r²SCAN_eV": -1.23}], "in_r²SCAN": {"bader_charge_without_and_with_the_hole_e": [-0.61, -1.3], "species'_gain_of_bader_electrons_with_the_hole": 0.16, "correction_for_the_hole's_images_already_included_eV": 3.7}}, {"line": "C 1s", "atom": "C4", "which_is": "C in AlEt3, bonded to 3 H and C", "atoms_like_it_with_itself": 3, "bond_lengths_ang": {"H": [1.09, 1.1, 1.1], "C": [1.54]}, "height_over_the_clean_face's_outermost_heavy_atom_ang": 2.3, "binding_energy_eV": {"r²SCAN": 289.91, "HSE06": 289.89, "PBEsol": 289.89}, "shifts": [{"from": "free AlEt3's C bonded to 3 H and C", "eV": {"r²SCAN": -0.44, "HSE06": -0.46, "PBEsol": -0.48}, "initial-state_part_in_r²SCAN_eV": 1.24, "final-state_part_in_r²SCAN_eV": -1.68}], "in_r²SCAN": {"bader_charge_without_and_with_the_hole_e": [-0.07, -1.12], "species'_gain_of_bader_electrons_with_the_hole": 0.2, "range_of_the_like_atoms'_initial-state_shifts_from_this_one_eV": [-0.2, 0.07], "correction_for_the_hole's_images_already_included_eV": 3.55}}, {"line": "Ga 2p3/2", "atom": "Ga5", "which_is": "surface Ga bonded to 3 N, and to C of the species", "atoms_like_it_with_itself": 1, "bond_lengths_ang": {"N": [1.87, 1.96, 1.97], "species C": [2.18]}, "height_over_the_clean_face's_outermost_heavy_atom_ang": 0.1, "binding_energy_eV": {"r²SCAN": 1121.73, "HSE06": 1121.7, "PBEsol": 1121.63}, "shifts": [{"from": "the substrate's own line", "eV": {"r²SCAN": 0.16, "HSE06": 0.19, "PBEsol": 0.14}, "initial-state_part_in_r²SCAN_eV": 0.1, "final-state_part_in_r²SCAN_eV": 0.06}], "in_r²SCAN": {"bader_charge_without_and_with_the_hole_e": [1.54, 1.81], "correction_for_the_hole's_images_already_included_eV": 3.27}}, {"line": "N 1s", "atom": "N6", "which_is": "surface N bonded to 3 Ga, and to Al of the species", "atoms_like_it_with_itself": 1, "bond_lengths_ang": {"Ga": [1.88, 1.96, 1.98], "species Al": [1.9]}, "height_over_the_clean_face's_outermost_heavy_atom_ang": 0.1, "binding_energy_eV": {"r²SCAN": 402.03, "HSE06": 402.05, "PBEsol": 402.27}, "shifts": [{"from": "the substrate's own line", "eV": {"r²SCAN": 0.24, "HSE06": 0.26, "PBEsol": 0.19}, "initial-state_part_in_r²SCAN_eV": 0.07, "final-state_part_in_r²SCAN_eV": 0.17}], "in_r²SCAN": {"bader_charge_without_and_with_the_hole_e": [-1.78, -1.45], "correction_for_the_hole's_images_already_included_eV": 3.26}}], "agreement_of_the_functionals": {"shifts_whose_sign_they_agree_on": 5, "shifts_whose_sign_they_disagree_on": 0, "other_shifts_within_0.1_eV_of_zero_in_one_or_more": 1, "their_mean_span": "0.05 eV, or 12% of the shifts' mean size"}, "clean_face's_top_atoms'_binding_energies_in_r²SCAN_eV": ["N bonded to 3 Ga, 0.0 Å deep: 400.98", "Ga bonded to 3 N, 0.3 Å deep: 1122.21", "Ga bonded to 4 N, 0.8 Å deep: 1121.22", "N bonded to 4 Ga, 0.9 Å deep: 402.21"], "structure": {"about": "In Å, with z along the outward normal. The atoms with lines are numbered, and the rest of the species and the slab's nearest atoms follow.", "cell_ang": [[10.845, 0.0, 0.0], [-4.937, 9.095, 0.0], [0.0, 0.0, 24.0]], "atoms": ["Al1 0.00 0.00 0.00", "C2 -0.29 2.19 0.27", "C3 1.59 -0.47 1.08", "C4 1.09 2.86 0.48", "Ga5 -1.02 2.39 -1.77", "N6 0.45 -0.48 -1.78", "H 1.05 3.91 0.19", "H 1.38 2.86 1.54", "H 1.90 2.34 -0.05", "H -1.07 2.95 0.42", "H -0.53 1.58 1.16", "C 1.83 -1.98 1.00", "H 2.05 -2.34 -0.03", "H 2.72 -2.33 1.55", "H 0.98 -2.57 1.35", "H 1.44 -0.21 2.14", "H 2.49 0.07 0.76", "C -3.02 0.00 0.54", "C -1.67 -0.62 0.88", "H -2.98 1.10 0.46", "H -3.36 -0.45 -0.41", "H -3.82 -0.22 1.26", "H -1.77 -1.71 0.81", "H -1.46 -0.42 1.94", "N -1.95 4.01 -1.81", "Ga 1.37 -2.11 -2.04", "Ga -1.25 -0.72 -2.72", "N 0.67 2.51 -2.75", "N -2.10 1.01 -2.68", "Ga 1.62 0.84 -2.69", "Ga -3.88 0.94 -2.03", "Ga -4.23 -5.12 -2.11", "N -2.29 -2.05 -1.90", "N 3.29 0.99 -1.83", "N -5.09 -3.54 -1.85", "N 5.94 -0.52 -2.72", "N 3.13 -2.04 -2.72", "Ga -4.00 -2.25 -2.66", "Ga -0.89 5.31 -2.63", "Ga -3.62 3.81 -2.62", "N -0.88 -1.27 -4.58", "Ga 0.33 3.09 -4.59", "N 1.89 0.24 -4.56", "N 0.37 -3.55 -2.71", "Ga -2.42 1.60 -4.56", "N -4.76 2.53 -1.82", "Ga 4.16 -0.58 -2.10", "Ga -1.43 -3.63 -2.12"]}, "run_times": ["the ground state of a slab in VASP, in PBEsol and then r²SCAN and then HSE06, with its answer to a field (118 atoms): 1,920 s on 16 vCPUs (Intel Xeon).", "a core hole of a slab in VASP, in PBEsol and then r²SCAN and then HSE06, 6 runs (118 atoms): 929 to 1,446 s each on 16 vCPUs (AMD EPYC, Intel Xeon)."]}